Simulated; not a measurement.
{"formula": "TaNiZn", "space_group": "P-62m", "property": "plasma frequency and Fermi velocity", "method": {"name": "r²SCAN", "program": "The DFT code and BoltzTraP2 26.3.1", "known_error": "In our tests on 28 metals, its plasma frequencies missed the measured ones by 13% in the median and were mostly too high, most of all in the magnets Fe and FeSn, at 1.7 and 2.6 times the measured."}, "notes": ["BoltzTraP2 interpolated the bands from 144 irreducible k-points. The sums over the Fermi surface are at 300 K, without spin–orbit coupling. The plasma frequency is Drude's, unscreened. All electrons are taken to have one mean free path λ, which isn't calculated. Correlations that make electrons heavier are left out."], "caution": "Some of these results are doubtful; see the notes after them.", "structure": {"cell": {"a": 7.142, "c": 2.787}, "sites": [["Ta", "3f", 0.3754, 0, 0], ["Ni", "1a", 0, 0, 0], ["Ni", "2d", "1/3", "2/3", 0.5], ["Zn", "3g", 0.7124, 0, 0.5]], "relaxed_in": "r²SCAN", "starting_structure": "a calculated one from the Alexandria database"}, "values": {"plasma_frequency_eV": 3.81, "rms_fermi_velocity_1e5_m_per_s": 4.14, "resistivity_times_mean_free_path_1e-16_ohm_m2": 14.5, "lowest_plasma_frequency_eV": 1.74, "highest_plasma_frequency_eV": 6.13, "resistivity_times_mean_free_path_along_best_axis_1e-16_ohm_m2": 5.92, "resistivity_times_mean_free_path_along_worst_axis_1e-16_ohm_m2": 53.2}, "ground_state": {"method": "r²SCAN", "program": "dft", "energy_above_hull_meV_per_atom": 49, "magnetic_order": "none"}, "notes_on_the_results": {"notes": ["The plasma frequency is 1.74 eV in the ab plane and 6.13 along c, with a root mean square of 3.81. On their own k-mesh, these sums have 0.44 states per eV and atom at the Fermi level.", "The resistivity times λ is 53.2 × 10⁻¹⁶ Ω m² in the ab plane and 5.92 along c, with a harmonic mean of 14.5.", "Its free electrons move almost only along one direction. Such a metal often opens a gap by a Peierls distortion, which needs a larger cell or less symmetry than the relaxation allows."]}, "run_times": {"this_property": ["r²SCAN single point with band energies, 2 runs (9 atoms, 504 k-points): 23 s (bands at 72 k-points) and 28 s (bands at 144 k-points) on 4 vCPUs (AMD EPYC).", "r²SCAN single point with band energies (9 atoms, 504 k-points, bands at 320 k-points): 23 s on 16 vCPUs (AMD EPYC).", "BoltzTraP2, band interpolation and Boltzmann transport, 2 runs (9 atoms, 6 bands): 4 s (144 irreducible k-points) and 5 s (72 irreducible k-points) on 4 vCPUs (AMD EPYC).", "Together these used 10 vCPU-minutes."]}}